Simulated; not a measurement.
{"formula": "BaZnAlGe2", "space_group": "I-4m2", "property": "plasma frequency and Fermi velocity", "method": {"name": "r²SCAN", "program": "The DFT code and BoltzTraP2 26.3.1", "known_error": "In our tests on 28 metals, its plasma frequencies missed the measured ones by 13% in the median and were mostly too high, most of all in the magnets Fe and FeSn, at 1.7 and 2.6 times the measured."}, "notes": ["BoltzTraP2 interpolated the bands from 180 irreducible k-points. The sums over the Fermi surface are at 300 K, without spin–orbit coupling. The plasma frequency is Drude's, unscreened. All electrons are taken to have one mean free path λ, which isn't calculated. Correlations that make electrons heavier are left out."], "structure": {"cell": {"a": 4.231, "c": 12.809}, "sites": [["Ba", "2a", 0, 0, 0], ["Zn", "2c", 0, 0.5, 0.25], ["Al", "2d", 0, 0.5, 0.75], ["Ge", "4e", 0, 0, 0.3671]], "relaxed_in": "r²SCAN", "starting_structure": "a calculated one from the Alexandria database"}, "values": {"plasma_frequency_eV": 3.94, "rms_fermi_velocity_1e5_m_per_s": 6.51, "resistivity_times_mean_free_path_1e-16_ohm_m2": 21.7, "lowest_plasma_frequency_eV": 3.74, "highest_plasma_frequency_eV": 4.3, "resistivity_times_mean_free_path_along_best_axis_1e-16_ohm_m2": 19.2, "resistivity_times_mean_free_path_along_worst_axis_1e-16_ohm_m2": 23.2}, "ground_state": {"method": "r²SCAN", "program": "dft", "energy_above_hull_meV_per_atom": 53, "magnetic_order": "none"}, "notes_on_the_results": {"notes": ["The plasma frequency is 3.74 eV in the ab plane and 4.30 along c, with a root mean square of 3.94. On their own k-mesh, these sums have 0.32 states per eV and atom at the Fermi level.", "The resistivity times λ is 23.2 × 10⁻¹⁶ Ω m² in the ab plane and 19.2 along c, with a harmonic mean of 21.7."]}, "run_times": {"this_property": ["r²SCAN single point with band energies, 3 runs (5 atoms, 400 k-points): from 18 s (bands at 87 k-points) to 24 s (bands at 180 k-points) on 4 vCPUs (AMD EPYC), summing to 64 s.", "BoltzTraP2, band interpolation and Boltzmann transport, 2 runs (5 atoms, 4 bands): 9 s (87 irreducible k-points) and 9 s (180 irreducible k-points) on 4 vCPUs (AMD EPYC).", "Together these used 5.5 vCPU-minutes."]}}